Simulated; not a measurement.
{"formula": "MgTe", "space_group": "R-3m", "property": "effective masses", "method": {"name": "r²SCAN+rVV10 without spin–orbit coupling or phonons, as the bare bands' conductivity masses, averaged over each edge's carriers at 300 K", "program": "The DFT code and BoltzTraP2 26.3.1", "known_error": "In our tests against HSE06 with spin–orbit coupling, r²SCAN's mean masses were 8% off for the electrons of 12 semiconductors and 13% off for the holes of nine, which were mostly too light."}, "notes": ["A carrier's mass is the harmonic mean over directions.", "The distance to the next band is the least at one k-point, among the states within 0.1 eV of the edge.", "Spin–orbit coupling on its heavy atoms can change the masses markedly.", "Coordinates of k are in the reciprocal axes of the conventional cell.", "The remaining notes are on the crystal's structure and ground state.", "The gap in r²SCAN+rVV10 is typically 20 to 30% too narrow, by our tests.", "With spin–orbit coupling a gap in r²SCAN+rVV10 is usually too narrow, so it needn't be nearer the real one than the gap without."], "caution": "The crystal's structure or ground state is in some doubt; see the notes after the results.", "values": {"electron_mass_mₑ": 0.39, "electron_masses_by_direction_mₑ": {"in the ab plane": 0.32, "along c": 0.69}, "electron_density_of_states_mass_mₑ": 0.92, "effective_density_of_conduction_states_at_300_K_per_cm3": 2.2e+19, "conduction_bottom_at": "zone-boundary point k = (0, 0.5, 1)", "distance_to_the_next_conduction_band_eV": 1.01, "hole_mass_mₑ": 0.62, "hole_masses_by_direction_mₑ": {"in the ab plane": 2.0, "along c": 0.26}, "hole_density_of_states_mass_mₑ": 1.1, "effective_density_of_valence_states_at_300_K_per_cm3": 2.7e+19, "valence_top_at": "Γ", "distance_to_the_next_valence_band_eV": 0.49}, "structure": {"cell": {"a": 4.633, "c": 21.358}, "sites": [["Mg", "6c", 0, 0, 0.1173], ["Te", "6c", 0, 0, 0.2526]], "relaxed_in": "r²SCAN+rVV10", "starting_structure": "a calculated one from the Alexandria database"}, "ground_state": {"method": "r²SCAN+rVV10", "program": "dft", "energy_above_hull_meV_per_atom": 71, "magnetic_order": "none"}, "notes_on_the_results": {"notes": ["The remaining notes are on the crystal's structure and ground state.", "The crystal lies 71 meV per atom above another structure of this formula, a measured one (COD 1538744) in space group P6_3mc."]}, "run_times": {"this_property": ["r²SCAN+rVV10 single point with band energies, 4 runs (4 atoms, 108 k-points): from 6 s (bands at 48 k-points) to 9 s (bands at 258 k-points) on 4 vCPUs (AMD EPYC), summing to 31 s.", "r²SCAN+rVV10 single point with band energies, 2 runs (4 atoms, 108 k-points, bands at 320 k-points): 6 to 7 s each on 16 vCPUs (AMD EPYC).", "BoltzTraP2, band interpolation and Boltzmann transport (4 atoms, 3 bands, 727 irreducible k-points): 25 s on 4 vCPUs (AMD EPYC).", "Together these used 7.2 vCPU-minutes."]}}